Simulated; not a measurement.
{"formula": "SmZnAsO", "space_group": "P4/nmm", "property": "relaxed structure and formation energy", "method": {"name": "r²SCAN", "program": "our DFT code", "known_error": "On compounds of trivalent lanthanides with 4f in the core in our tests, it missed measured volumes by 1.5% and five formation enthalpies by 0.1 eV per atom on average. Its competing phases and elements may have used any of our builds. Put on one zero, their energies agreed within 0.13 meV per atom in nine of ten, but about one magnetic run in fifty ended in another state."}, "notes": ["A learned potential took the relaxation's first steps, and DFT finished it. No distortion of lower symmetry was looked for, except any that an order of spins or orbitals brings, so the crystal may be unstable against one.", "The hull is built from a list of measured and predicted phases of these elements, in the same method. Most of those were relaxed by a learned potential and then loosely by DFT, which in a few left the potential's cell as it was.", "Our list of phases has no other structure of this formula, so none was compared.", "Sm is calculated as trivalent, with its 4f electrons held in the core, so their moment and levels are left out. Its PAW file is pslibrary's, regenerated with an added f projector that was set by agreement with VASP.", "Holding 4f in the core leaves false steps in formation energy from one lanthanide to the next. In our tests against measurement, and relative to La₂O₃, the sesquioxides in plain r²SCAN are bound too weakly by 0.4 eV for each Pr, 0.25 for Nd and 0.1 for Sm, and too strongly by up to 0.1 for Tb to Er and 0.2 for Tm. Gd's and Lu's, with 4f in the valence, are 0.15 and 0.2 too weak on that scale. The steps are smaller in alloys. The energy above the hull mostly cancels these steps. A frozen 4f shell overstates the lanthanides' contraction. In our r²SCAN tests against measured cells, insulators' volumes were typically 2% too large with Pr or Nd and 1 to 2% too small with Dy to Tm, against 0.5% too large with Y, La or Lu. Sm's empty 4f level may really lie below the conduction band, and narrow the gap.", "The gap in r²SCAN is typically 20 to 30% too narrow, by our tests."], "values": {"formation_energy_eV_per_atom": -2.028, "energy_above_hull_meV_per_atom": 0, "band_gap_eV": 1.35, "gap_is_direct": true, "least_direct_gap_eV": 1.35, "density_g_per_cm3": 7.11, "volume_Å3_per_atom": 17.9, "magnetic_order_without_4f_moments": "none", "dimensions_of_bonding": 3, "is_polar": false, "nearest_neighbours_Å": {"Sm–O": 2.3, "Zn–As": 2.55}, "neighbours": {"Sm": "4 O at 2.30 Å and 4 As at 3.33 Å [1 more As at 4.05 Å]", "Zn": "4 As at 2.55 Å and 4 Zn at 2.83 Å [ZnAs₄ tetrahedron, angles 103 to 113°]", "As": "4 Zn at 2.55 Å and 4 Sm at 3.33 Å", "O": "4 Sm at 2.30 Å"}, "shortest_distances_of_other_pairs_Å": {"Sm–Sm": 3.64, "Sm–Zn": 3.89}, "lowest_mixture_of_other_formulas": [{"formula": "SmZn3As3", "space_group": "Ama2", "share_of_atoms": 0.583, "formation_energy_eV_per_atom": -0.689, "structure_is_by_analogy": true}, {"formula": "Sm2O3", "space_group": "Ia-3", "share_of_atoms": 0.417, "formation_energy_eV_per_atom": -3.729, "structure_is_from": "the Materials Project"}], "energy_above_that_mixture_meV_per_atom": -72}, "measured": ["Measured: band gap 1.9 eV (optical)."], "structure": {"origin_choice": 2, "cell": {"a": 3.995, "c": 8.97}, "sites": [["Sm", "2c", 0.25, 0.25, 0.3723], ["Zn", "2a", 0.75, 0.25, 0], ["As", "2c", 0.25, 0.25, 0.824], ["O", "2b", 0.75, 0.25, 0.5]], "relaxed_in": "r²SCAN", "before_relaxation": {"source": "a calculated one, made by putting other elements into a structure from the Materials Project or the Crystallography Open Database and relaxing it with the learned potential PET-OMat", "space_group": "P4/nmm", "origin_choice": 2, "cell": {"a": 4.03, "c": 9.034}, "sites": [["Sm", "2c", 0.25, 0.25, 0.373], ["Zn", "2a", 0.75, 0.25, 0], ["As", "2c", 0.25, 0.25, 0.8214], ["O", "2b", 0.75, 0.25, 0.5]]}}, "notes_on_the_results": {"notes": ["Through its 4 As and 4 O, Sm shares faces with 4 Sm, edges with 4 Sm and 4 Zn, and corners with 4 Sm and 8 Zn. Through its 4 As, Zn shares edges with 4 Sm and 4 Zn, and corners with 8 Sm and 4 Zn (Zn–As–Zn 103°).", "The formation energy is relative to rhombohedral Sm, hcp Zn, black As (not its usual form) and O₂ molecules.", "The relaxed crystal is itself among the listed phases, one built by analogy with a form of GdZnAsO.", "No moments survive from a start with parallel spins.", "The band gap is direct, at Γ."]}, "run_times": {"relaxation_and_ground_state": ["Our DFT code, r²SCAN single point, 2 runs (8 atoms): 9 s (64 k-points, spin-polarised) and 11 s (294 k-points) on 4 vCPUs.", "Our DFT code, r²SCAN relaxation (8 atoms, 64 k-points, 6 steps): 32 s on 4 vCPUs (AMD EPYC 7R43).", "Our DFT code, r²SCAN single point with band energies, 2 runs (8 atoms, 64 k-points): 4 s (bands at 3 k-points) and 8 s (bands at 63 k-points) on 4 vCPUs.", "Together these used 4.3 vCPU-minutes."]}}